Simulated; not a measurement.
{"formula": "Ba(OH)F", "space_group": "Pmn2_1", "property": "band gap", "method": {"name": "HSE06, without phonons or spin–orbit coupling, but for the values that name the coupling", "program": "dft"}, "notes": ["Coordinates of k are in the reciprocal axes of the conventional cell."], "values": {"band_gap_eV": 6.11, "gap_type": "indirect", "valence_top_at": "zone-boundary point k = (0.5, 0, 0.5)", "conduction_bottom_at": "Γ", "least_direct_gap_eV": 6.25, "least_direct_gap_at": "Γ", "band_gap_with_spin_orbit_eV": 6.06}, "structure": {"cell": {"a": 4.163, "b": 6.197, "c": 5.419}, "sites": [["Ba", "2a", 0, 0.2475, 0], ["O", "2a", 0, 0.8551, 0.2094], ["H", "2a", 0, 0.7709, 0.0585], ["F", "2a", 0, 0.6171, 0.7575]], "relaxed_in": "r²SCAN", "starting_structure": "a calculated one, made by putting other elements into a structure from the Materials Project or the Crystallography Open Database and relaxing it with the learned potential PET-OMat"}, "ground_state": {"method": "r²SCAN", "program": "dft", "energy_above_hull_meV_per_atom": 60, "band_gap_eV": 4.97, "magnetic_order": "none"}, "notes_on_the_results": {"notes": ["The gap with spin–orbit coupling is HSE06's, less the 0.05 eV that the coupling takes from the gap in r²SCAN on this structure."], "on_the_method": {"known_error": "In our tests on 19 crystals other than halides to which it gave over 6 eV, HSE06 missed the measured gap, mostly an edge of absorption, by 0.65 eV on average, and was usually too narrow."}}, "run_times": {"this_property": ["HSE06 single point with band energies (8 atoms, 54 k-points, bands at 8 k-points): 10 s on 16 vCPUs (Intel Xeon).", "r²SCAN+SOC single point with band energies (8 atoms, 72 k-points, with a search for the band edges over many further k-points): 18 s on 16 vCPUs (Intel Xeon).", "Together these used 7.5 vCPU-minutes.", "Of these, the runs added for a study of the band edges with spin–orbit coupling (methods run: r²SCAN+SOC) used 4.8 vCPU-minutes.", "A calculation may also rest on runs that weren't added for it."]}}